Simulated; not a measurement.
{"formula": "MnI2", "space_group": "P-3m1", "property": "the gap in a hybrid made for molecules, with unscreened exchange at long range", "method": {"name": "a long-range corrected hybrid, starting from the crystal as relaxed in r²SCAN+U+rVV10 (U = 1.7 eV on Mn)", "program": "dft", "settings": {"hybrid": "LC-wPBE"}, "run_in": "LC-ωPBE", "as_run": ["The DFT code calculated the crystal as relaxed in r²SCAN+U+rVV10, with no atom moved and in its magnetic order, in LC-ωPBE, which has no exact exchange at short range and 100% at long range, on PBE."], "in_general": "CAM-B3LYP (Yanai et al., 2004) and LC-ωPBE (Vydrov and Scuseria, 2006) lack a crystal's screening. Spin–orbit coupling and zero-point motion are left out. Allowing for those, in our tests CAM-B3LYP's gaps were 1 to 3 eV too wide in semiconductors and main-group oxides, and LC-ωPBE's 4 to 5, reaching 5 and 7 with partly filled d shells. CAM-B3LYP was within about 1 eV in alkali halides and alkaline-earth fluorides. The DFT code gives the levels and the moments. Our own scripts find the band edges, taking levels between the k-mesh's points from a like hybrid of shorter range.", "caveats": ["Spin–orbit coupling, which is left out, may narrow this gap. In our tests on 207 iodides, pooled over methods from PBE and r²SCAN to hybrids and G₀W₀, it took 0.2 eV off the gap in the median, and up to 0.5."]}, "structure": {"cell": {"a": 4.144, "c": 6.843}, "sites": [["Mn", "1a", 0, 0, 0], ["I", "2d", "1/3", "2/3", 0.2438]], "relaxed_in": "r²SCAN+U+rVV10 (U = 1.7 eV on Mn)", "starting_structure": "a calculated one from the Materials Project"}, "values": {"band_gap_by_LC-ωPBE_in_eV": 8.12}, "notes_on_the_results": {"notes": ["The DFT code calculated the crystal as relaxed in r²SCAN+U+rVV10, with no atom moved and in its magnetic order, in LC-ωPBE, which has no exact exchange at short range and 100% at long range, on PBE.", "Band gap (LC-ωPBE): 8.12 eV, indirect. The least direct gap is 8.43 eV. That is in the zone of the magnetic cell, which is twice as large as the crystal's primitive cell and folds its bands. Spin–orbit coupling, which is left out, may narrow this gap. In our tests on 207 iodides, pooled over methods from PBE and r²SCAN to hybrids and G₀W₀, it took 0.2 eV off the gap in the median, and up to 0.5. r²SCAN+U+rVV10's own gap is 2.82 eV, and its least direct gap is 3.05 eV.", "Moments in LC-ωPBE: Mn 4.64 (4.63 before) μB, with a net moment of 0.00 μB per formula unit."]}, "run_times": {"this_calculation": ["LC-ωPBE single point (6 atoms, 50 k-points, spin-polarised): 3.0 min on 16 vCPUs (Intel Xeon).", "The DFT code, double-range-separated hybrid single point with band energies (6 atoms, 50 k-points, bands at 3 k-points, spin-polarised): 49 s on 16 vCPUs (AMD EPYC).", "Together these used 60 vCPU-minutes."]}}